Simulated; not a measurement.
{"formula": "In2O3", "space_group": "P6_3/mmc", "property": "refractive index and optical absorption", "method": {"name": "r²SCAN by independent particles, moved to HSE06's gap, without excitons, local fields, phonons or spin–orbit coupling", "program": "dft", "known_error": "In our tests on 54 crystals with direct gaps over 1.2 eV, it missed the refractive index measured below the gap by 3% on average, while Abbe numbers were about a quarter too high, and absorption near the edge was often only half the measured."}, "notes": ["The onsets share the error of HSE06's gap. In our tests on 31 oxides and halides of Zn, Cd, Ga, In, Ge, Sn or Sb, HSE06's gap was nearly always narrower than the measured one, by 0.55 eV on average.", "The remaining notes are on the crystal's structure and ground state.", "The gap of an oxide of Zn, Cd, In or tetravalent Sn in r²SCAN is often half the real one."], "caution": "The crystal's structure or ground state is in some doubt; see the notes after the results.", "structure": {"cell": {"a": 3.517, "c": 12.527}, "sites": [["In", "2a", 0, 0, 0], ["In", "2c", "1/3", "2/3", 0.25], ["O", "2b", 0, 0, 0.25], ["O", "4f", "1/3", "2/3", 0.0777]], "relaxed_in": "r²SCAN", "starting_structure": "a calculated one from the Alexandria database"}, "values": {"refractive_index_at_long_wavelengths": 2.02, "electronic_permittivity": 4.07, "refractive_index_at_589_nm": 2.11, "refractive_index_at_589_nm_by_polarisation": {"across c": 2.11, "along c": 2.1}, "birefringence_at_long_wavelengths": 0.036, "birefringence_at_589_nm": 0.006, "abbe_number": null, "onset_of_direct_absorption_at_1_per_μm_eV": 2.68, "onset_above_band_gap_eV": 0.5, "onset_of_direct_absorption_at_10_per_μm_eV": 3.48, "direct_absorption_at_589_nm_per_μm": 0, "efficiency_of_an_ideal_solar_cell_0.5_μm_thick_by_direct_absorption_percent": 7.0}, "measured": ["Measured on In2O3 (Ia-3): electronic permittivity 4.08 (single crystal).", "Measured on In2O3 (Ia-3): electronic permittivity 3.95.", "Measured on In2O3 (Ia-3): refractive index 1.95 (at 1250 nm).", "Measured on In2O3 (Ia-3): refractive index 2.1.", "Measured on In2O3 (cubic, Tl2O3 type, Ia-3): refractive index 2.08 (at 589.3 nm).", "Measured on In2O3 (Ia-3): refractive index 1.958.", "Measured on In2O3 (cubic, Ia-3): refractive index 2.093 (at 589 nm)."], "ground_state": {"method": "r²SCAN", "program": "dft", "energy_above_hull_meV_per_atom": 95, "magnetic_order": "none"}, "notes_on_the_results": {"notes": ["Every transition is moved up by 0.97 eV, which makes the least direct gap 2.63 eV, as in HSE06. The band gap in HSE06 is 2.17 eV, and without phonons nothing is absorbed between the two.", "The transition across r²SCAN's least direct gap, at Γ, is allowed: its Kane energy 2|p|²/m is 2.81 eV, as a mean over polarisations (0.00 across c and 8.4 along c).", "Some polarisation reaches 1 per μm at 2.63 eV, and at 3.01 eV all of them do, a spread of 0.38 eV. By axis, it is first reached at 3.01 eV across c and 2.63 eV along c.", "Up to 10 eV, the mean ε₂, smoothed by 0.1 eV, has peaks of 2.7 at 7.1 eV and 4.5 at 9.2 eV.", "The mean index rises by 0.1044 from 656 to 486 nm, for an Abbe number of 10.6, which doesn't count, since the crystal absorbs at or near those wavelengths.", "Sunlight (AM1.5G) offers 11.1 mA/cm² above the band gap of 2.17 eV, of which a film 500 nm thick on a mirror, with no reflection at its front, absorbs 4.1 by direct transitions. With only the radiative loss of a perfect absorber with that gap, a film's efficiency would be 7.0%. With so indirect a gap a real film also absorbs with a phonon's help, as silicon does, and could be far more efficient.", "The remaining notes are on the crystal's structure and ground state.", "The crystal lies 95 meV per atom above another structure of this formula, a measured one (COD 2310009) in space group Ia-3."]}, "run_times": {"this_property": ["HSE06 single point with band energies (10 atoms, 192 k-points, bands at 4 k-points): 25 s on 16 vCPUs (AMD EPYC).", "r²SCAN single point with independent-particle optics (10 atoms, 192 k-points, 74 bands, k·p interpolation between the k-points): 26 s on 4 vCPUs (AMD EPYC).", "r²SCAN single point with independent-particle optics (10 atoms, 192 k-points, 1 k-point for the optics, 15 empty bands): 7 s on 4 vCPUs (AMD EPYC).", "Together these used 8.9 vCPU-minutes."]}}